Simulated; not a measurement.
{"formula": "Nb2AlC", "space_group": "P6_3/mmc", "property": "the optical frequencies, with the atoms that move in each", "method": {"name": "lattice dynamics at Γ, starting from the crystal as relaxed in revPBE", "program": "our DFT code", "run_in": "revPBE", "as_run": ["Our DFT code calculated the vibrations at Γ by perturbation theory in revPBE, for the relaxed crystal."], "in_general": "The harmonic frequencies at the zone centre of the primitive cell are calculated in the ground state's own method and magnetic order, for a metal or an insulator. They leave out the longitudinal shift, anharmonicity and the rest of the zone, so they can't show that a crystal is stable. Against 15 or more crystals' measurements, r²SCAN's and HSE06's highest frequency was typically 2 or 3% off, more if soft. Our DFT code gives the force constants, or VASP the forces on displaced atoms, from which our own scripts take them. The scripts impose the crystal's symmetry and the acoustic sum rule, and find the modes."}, "notes": ["Our DFT code calculated the vibrations at Γ by perturbation theory in revPBE, for the relaxed crystal."], "values": {"lowest_optical_vibration_at_Γ_in_cm⁻¹": 81, "highest_vibration_at_Γ_without_the_longitudinal_shift_in_cm⁻¹": 626}, "structure": {"cell": {"a": 3.13, "c": 13.998}, "sites": [["Nb", "4f", "1/3", "2/3", 0.5886], ["Al", "2c", "1/3", "2/3", 0.25], ["C", "2a", 0, 0, 0]], "relaxed_in": "revPBE", "starting_structure": "a calculated one from the Materials Project"}, "notes_on_the_results": {"notes": ["Optical vibrations at Γ in cm⁻¹, each with the element that has the largest share of its kinetic energy: 81 (×2, 94% Nb), 120 (94% Nb), 143 (×2, 54% Al), 175 (×2, 100% Nb), 177 (×2, 88% Al), 190 (×2, 54% Nb), 215 (76% Nb), 244 (100% Nb), 333 (76% Al), 336 (88% Al), 607 (94% C), 609 (94% C), 626 (×2, 94% C), 626 (×2, 94% C).", "Each element's frequency in cm⁻¹, if one of its atoms moved in every primitive cell, all in step, with the other atoms held, as a root mean square over sites and directions: Nb 186, Al 226 and C 602. That leaves out the forces between an atom and its own copies, the nearest 3.1 Å away, so an atom that moved alone could be far faster. The root mean square of all the frequencies at Γ, with the three acoustic ones as zero, is 348 cm⁻¹."]}, "run_times": {"this_calculation": ["Our DFT code, revPBE DFPT Γ-point phonons with their ground state (8 atoms, 1,024 k-points): 32 s on 16 vCPUs (AMD EPYC)."]}}